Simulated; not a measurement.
{"property": "XPS core-level shifts at a defect", "host": "wurtzite GaN", "formula": "GaN", "space_group": "P6_3mc", "defect": "As on a site of N next to a vacancy of N", "symbol": "As_N–v_N(+1)", "charge": 1, "series": ["Core-level shifts of As in wurtzite GaN", "Core-level shifts of the host's atoms around a guest on a site of N next to a vacancy of N in wurtzite GaN"], "method": "Every value is calculated by DFT, and not measured, in the plane-wave PAW program VASP 6.6.1. The cell has 156 sites, on a lattice from r²SCAN in our DFT code, with one mean-value k-point, a cutoff of 410 eV, a finer grid for the density than usual and the PAW files As_GW, Ga_d_GW and N. The start is the lowest state of this charge in an earlier search of many sites, shapes and spins, in r²SCAN and HSE06. Its relaxation is in the meta-GGA r²SCAN, as a closed shell. That state's bonds, charges and core levels are used to choose at most three atoms, within 5.5 Å of the defect. On that structure, r²SCAN, the screened hybrid HSE06 and the GGA PBEsol give each one's binding energy as the difference of two total energies (ΔSCF), without and with a whole core hole. Its electron leaves the cell, the valence electrons relax, and the atoms and the other core electrons are held. The hole has no spin, and there is no spin–orbit coupling. Such an energy holds a constant of the PAW file, so only its shift is given, from a reference in the same supercell. Our own code aligns each cell with the perfect one by its far atoms' core levels, and takes out the potential of a charged defect's images, as Kumagai and Oba's point charges (Phys. Rev. B 89, 195205) in the crystal's calculated static permittivity. Bader charges are from critic2, with the smooth valence density summed in the whole density's basins, so they can differ from all-electron ones. The warm-ups start from neutral atoms' density, which in a charged cell draws a harmless warning from VASP's mixer (BRMIX).", "definitions": "A positive shift is to a higher binding energy. It's that between two peaks of one sample, with one Fermi level, in the limit of few defects. A defect that moves the Fermi level also moves all the peaks together, which isn't counted. A charged defect's own potential is counted, with no screening by free carriers or by a nearby defect of the other sign. The initial-state part is from the Kohn–Sham core level in the ground state, and the screening part is the rest, which is negative where the electrons screen the hole better than at the reference. The final state is the one that an SCF with a closed shell reached, and there are no satellites, widths or intensities. Few atoms lie beside a dilute defect, so a shift doesn't show that its peak could be seen. A small v is a vacancy.", "lab_check": "This method missed its lab check, whose mark was a mean miss of 25%. On 36 shifts of a host's atom with one or two known bonds changed, r²SCAN's mean miss was 0.63 eV, or 56% of the measured shifts' mean size (59% in HSE06 and 52% in PBEsol). Of the 34 that were measured at 0.3 eV or more, it gave 33 the right sign and 1 almost no shift, but it gave the smaller shift of Si–H in silicon the wrong sign. All are lines of O, C, Si, Ge or As, so no metal's line was checked, and none was measured at a lone defect in a bulk crystal. They are of the same bond at a surface, at an interface or in a film, where its strain, screening and charge differ. Our shift was too large in 13 of the 14 where our defect was charged (mostly O–H), and too small in 15 of the 22 where it was neutral. On 6 shifts between two forms of a guest, mostly in heavily doped or implanted samples, r²SCAN's mean miss was 2.55 eV (89%), with every sign right. Most of that miss is from two shifts in SiO₂ between forms of opposite charge, which it made about 2.5 times too large.", "known_error": "In our tests in r²SCAN, a cell about twice as large moved 35 shifts at 16 charged defects by a mean 0.02 eV (1.5% of their mean size) and at most 0.08, and 12 shifts at 6 neutral ones by a mean 0.04 eV (6%) and at most 0.15, at a deep defect in silicon. A cutoff of 600 eV with harder PAW files for the light elements moved 20 shifts by a mean 0.01 eV (0.7%). Like atoms' core levels in the perfect cells differ by up to 0.04 eV, and mostly by under 0.01, so a shift of under 0.1 eV means little. Searching 61 defects again, with three times the random moves, found a lower state at 7 of their 183 stable charges (4%).", "notes": ["This PAW file for As freezes the shallow 3d shell that holds the hole, which can put its shifts off, above all beside O or F. "], "lines": [{"line": "As 3d", "atom": "As1", "which": "the defect's own As", "neighbours_in_r²SCAN": "4 Ga at 2.26 to 2.29 Å", "Bader_charge_in_r²SCAN_e": -0.92, "against": "the line of As_Ga(+2) in the same crystal", "shift_eV": {"r²SCAN": -4.66, "HSE06": -4.72, "PBEsol": -4.29}, "agreement_between_methods": "The three methods agree on the sign. They span 0.43 eV, or 9% of their mean size.", "parts_in_r²SCAN_eV": {"initial_state": -4.65, "screening": -0.01}, "alignment_and_images_included_in_r²SCAN_eV": -0.33, "reference_sites_in_r²SCAN": [{"neighbours": "4 N at 1.83 to 1.84 Å", "Bader_charge_e": 2.1}]}, {"line": "Ga 2p", "atom": "Ga2", "which": "the Ga whose bonds the defect changes most, or one of several such, which is on or near a site of its own, 1.7 Å from the nearest part of the defect", "neighbours_in_r²SCAN": "2 N at 1.96 Å, 1 As at 2.28 Å and 1 Ga at 2.69 Å", "Bader_charge_in_r²SCAN_e": 0.87, "against": "the line of Ga in the perfect crystal", "shift_eV": {"r²SCAN": 0.33, "HSE06": 0.37, "PBEsol": 0.34}, "agreement_between_methods": "The three methods agree on the sign. They span 0.04 eV, or 12% of their mean size.", "parts_in_r²SCAN_eV": {"initial_state": 0.9, "screening": -0.57}, "alignment_and_images_included_in_r²SCAN_eV": 0.35, "reference_sites_in_r²SCAN": [{"neighbours": "4 N at 1.95 Å", "Bader_charge_e": 1.61}]}, {"line": "N 1s", "atom": "N10", "which": "of the N at and around the defect, the one with the largest initial-state shift, which is on or near a site of its own, 3.2 Å from the nearest part of the defect", "neighbours_in_r²SCAN": "4 Ga at 1.90 to 2.00 Å", "Bader_charge_in_r²SCAN_e": -1.59, "against": "the line of N in the perfect crystal", "shift_eV": {"r²SCAN": 0.61, "HSE06": 0.63, "PBEsol": 0.58}, "agreement_between_methods": "The three methods agree on the sign. They span 0.05 eV, or 8% of their mean size.", "parts_in_r²SCAN_eV": {"initial_state": 0.71, "screening": -0.1}, "alignment_and_images_included_in_r²SCAN_eV": 0.33, "reference_sites_in_r²SCAN": [{"neighbours": "4 Ga at 1.95 Å", "Bader_charge_e": -1.61}]}], "structure_in_r²SCAN": {"shape": "One As lies on a 4-fold site of N, with 4 Ga at 2.26 to 2.29 Å. A 4-fold site of N is empty, 3.04 Å from the As.", "largest_force_eV_per_Å": 0.02, "triplet_above_the_closed_shell_at_this_structure_and_k_point_eV": 2.3, "nearest_and_most_shifted_atoms": {"columns": "atom, x, y and z (Å from the defect's middle), Bader charge (e), and initial-state shift (eV; As 3d, Ga 2p and N 1s) from its own site in the perfect crystal, or for one of the defect's own atoms from its reference", "rows": ["As1 -1.522 0.008 -0.009 -0.92 -4.65", "Ga2 0.380 1.015 0.731 +0.87 +0.90", "Ga3 3.070 0.926 0.659 +1.16 +0.79", "Ga4 1.505 -1.979 0.712 +1.41 +1.17", "Ga5 1.511 0.018 -2.139 +1.43 +1.17", "Ga6 -1.673 -2.114 0.753 +1.41 +0.44", "Ga7 -1.673 -0.012 -2.270 +1.44 +0.44", "Ga8 -3.425 1.035 0.742 +1.42 +0.40", "N9 4.658 0.002 0.014 -1.60 +0.48", "N10 1.508 -1.837 -2.562 -1.59 +0.71", "N11 3.104 -2.753 0.008 -1.59 +0.60", "N12 3.121 0.925 -2.584 -1.60 +0.60", "N13 0.018 2.802 0.011 -1.59 +0.33", "N14 1.518 -1.843 2.618 -1.59 +0.64", "N15 0.005 0.927 2.657 -1.59 +0.34", "N16 3.127 0.912 2.616 -1.60 +0.36"]}, "references": {"As_Ga(+2)": "One As lies on a 4-fold site of Ga, with 4 N at 1.83 to 1.84 Å."}, "primitive_cell_Å": ["3.1839 0.0000 0.0000", "-1.5920 2.7574 0.0000", "0.0000 0.0000 5.1846"], "supercell_matrix": [[3, -1, 1], [-2, -3, 2], [1, -2, -2]], "nearest_image_Å": 12.6}, "run_times": ["r²SCAN relaxation in VASP, with core levels and a triplet's single point, 2 runs (155 to 156 atoms): 820 to 1,874 s each on 16 vCPUs (AMD EPYC, Intel Xeon).", "r²SCAN relaxation of the perfect cell in VASP, with core levels (156 atoms): 701 s on 16 vCPUs (AMD EPYC).", "r²SCAN single point in VASP, and its Bader charges in critic2, 3 runs (155 to 156 atoms): 484 to 729 s each on 16 vCPUs (AMD EPYC, Intel Xeon).", "r²SCAN single points without a core hole and with each, in VASP, from a semilocal warm-up, 4 runs (155 to 156 atoms): 970 to 1,821 s each on 16 vCPUs (AMD EPYC).", "HSE06 single point without a core hole, in VASP, from a semilocal warm-up, 3 runs (155 to 156 atoms): 1,893 to 3,015 s each on 16 vCPUs (AMD EPYC).", "HSE06 single point with a core hole, in VASP, from a semilocal warm-up, 6 runs (155 to 156 atoms): 1,604 to 2,644 s each on 16 vCPUs (AMD EPYC, Intel Xeon).", "PBEsol single points without a core hole and with each, in VASP, from a semilocal warm-up, 4 runs (155 to 156 atoms): 443 to 1,006 s each on 16 vCPUs (AMD EPYC).", "PBEsol single point without a core hole, in VASP, from a semilocal warm-up (156 atoms): 181 s on 16 vCPUs (Intel Xeon)."]}